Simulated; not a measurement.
{"film": "Ru", "face": "Ru(0001)", "precursor": "RuOF4", "co_reactants": ["AlH3(N(CH3)3)"], "about": "A calculated cycle of thermal atomic layer deposition (ALD), in growth on one face of the film itself, so it says nothing of nucleation on another material. Its values are calculated, and use a measurement only where they say so. The precursor and the process may never have been tried, and volatility wasn't calculated. * marks an adsorbed species, (g) a gas and (s) a solid. Formulas show which atoms are joined, and no multiple bonds.", "caveat": "In rev-vdW-DF2's tests of this slab with Cl, CO and an adatom, a finer k-mesh than the energies' moved an energy of adsorption by up to 0.01 eV (0.5%), a wider cell (where the site was the same) by 0.01 eV (0.6%), and more held layers by 0.07 eV (3.3%), where the percentages are of those energies' mean size.", "series": ["Thermal ALD on Ru(0001) with AlH3(N(CH3)3), in which the metal's precursor changes", "Thermal ALD on Ru(0001) from RuOF4, in which the co-reactant changes", "Thermal ALD from RuOF4 and AlH3(N(CH3)3), in which the film or its face changes"], "conditions": "RuOF4 at 10 Pa for 2 s, then AlH3(N(CH3)3) at 100 Pa for 10 s, each followed by 5 s in vacuum.", "method": {"slab": "The slab was cut from the crystal at rev-vdW-DF2's lattice (a = 2.711, c = 4.276 Å), and is 6.4 Å thick, with its lowest 50% of atoms held.", "dft": "Plane-wave PAW DFT in our DFT code. Each adsorbed fragment and each step was calculated alone on a slab about 11 to 14 Å wide. Learned potentials proposed poses and paths, and rev-vdW-DF2 gave the structures and the adsorbates' harmonic vibrations. r²SCAN+rVV10, optB88-vdW and RPBE are single points on those. optB88-vdW is close kin to rev-vdW-DF2, so their agreement shows little. RPBE has no dispersion, and can leave a molecule unbound on those structures, which acts as a false barrier to its landing, so its kinetics means little for bulky precursors.", "network": "The steps were listed by rule: the loss of each ligand, the scissions of small fragments, chosen transfers of H and of ligands, and the ways to volatile products. A step outside that list may be faster. A metal complex or silane that any of our cycles doses is taken only in the pose in which it lands, even where a step makes it on the face. Some have a form that is lower by 0.2 to about 2 eV, so such a step can be far too slow. A larger ligand breaks down only by the one or two routes that a rough search with the learned potential PET-MAD found easiest, and takes H in one order. That choice matters: for one Ru precursor, adding other cycles' carbon fragments cut the growth 7 to 600 times, and the precursor's own deposition thousands of times. The co-reactant by itself runs on all this cycle's steps, which depend on the precursor's ligands, so its own deposit, and whether growth counts as self-limited, can differ greatly between cycles on one face.", "rates": "Harmonic transition-state theory, on the adsorbates' own modes less a saddle's lowest, with those under 50 cm⁻¹ raised to that, and ideal gases with their full entropy. There's no tunnelling, and equivalent paths count once. Diffusion and a molecule's landing in its adsorbed state are assumed to have no barrier. An atom joins or leaves a solid, with no barrier, as a bare adatom. On a flat face a lone one usually lies well above the solid, so the last ligand may leave more easily at a real step or island. A metal atom can also do so with one of the face's O, as at a kink, and in a further run with one halogen. Either can give etching, which may or may not be real. Where DFT's layers of a compound film's own elements, or of Al or Zn, gather into islands, atoms also pass straight between those and the solids, which can speed etching as well as growth, though a step's values are a lone adatom's. Other atoms first have to leave theirs.", "simulation": "Our own mean-field rate equations, with 15 sites a nm² and nothing fitted to measurements, ran from the clean face for up to 100 cycles. Residues can go on building up for thousands, so even a growth that isn't marked as still changing may later fall, or stop. By-products never return, one with a metal, Si or B but no C or H leaves no faster than its vapour pressure in that functional allows (where it isn't also a reactant, and the calculated solids and 100 Pa of O2 can make it up; RPBE's is often many powers of ten above the others', and can give false etching), and the face keeps its structure. In a cycle, residues stay on top and block the face, and a solid that their chemical potentials favour is only noted. The precursor was also run by itself, on the steps that all its cycles on this face share, and once more with its metal's carbides, nitrides, oxides and phosphides free to grow and one atomic layer of the film within reach. Any carbon of its own can also become graphite, with no barrier, in a third such run, and in no other. In those three its own O, and its N except on a nitride, are crowded as its other fragments are. No other solid has a surface of its own, so the model can miss the growth of an oxide that ends a real window. The cycles ended sooner only where they repeated exactly, or were very slow to integrate. Any others are marked as still changing if their deposit varied by over 5% plus 0.005 atoms a nm² in the last 30, unless they swing. A swing's mean can depend on the time steps. Bare foreign adatoms that are under 1e-20 a site name no solid, unless the face also holds islands of them, or bare carbon chains. A gas whose solids weren't calculated is assumed to have another halide's vapour pressure: RuF3 takes RhF3's, RuF4 takes RhF4's, RuOF3 takes MoOF3's, RuOF2 takes MoOF2's and RuOF takes MoOF's. In rev-vdW-DF2 at 300 °C, 37 pairs of one metal's like chlorides, bromides and iodides, of which at least one was under 100 Pa, differed by a mean 0.8 powers of ten (6% of the free energy of vaporisation), and Mo's and Rh's fluorides by up to 4.", "crowding": "A fragment's binding weakens as in DFT's layers of it, or of one with the same two or more atoms other than H, and steeply beyond the densest, which a small cell can make too sharp for a large ligand. Any other, and NH3, is raised by the layer's spreading pressure times its van der Waals footprint, and if it's volatile by at most its binding. Any attraction in DFT's layers is left out, unless single atoms gather into islands. A gas with a calculated vapour pressure counts as volatile above 1e-4 Pa, a sharp switch that can itself start or stop the growth. Only this cycle's own layers lend their curves, so another cycle on this face may crowd the same fragment differently. A molecule that may lie on top of the layer takes almost no room, so one that evaporates slowly can pile up past a layer. A metal complex's saddle is raised as its reactants are, and any other by the mean of its two sides. There are no hydrogen bonds between unlike species, so NH3 and H2O are hindered too much. In 5678 of our rev-vdW-DF2 calculations of a fragment or a saddle in a layer of another, made after this rule was chosen, the mean rise was 0.52 eV, and 0.80 eV by this rule, whose mean error was 0.50 eV (77% of the rises' mean size). 40% of those layers were of O, CO, Cl or F, and 75% on pure metals. A full layer can jam, since a step's products need their whole size in it, which can give a false lack of growth. Growth can be very sensitive to those sizes: making one residue 7% smaller cut one cycle's a hundredfold, and giving fragments that differ only in H their own sizes, in place of one, moved some onsets by over 200 K, in several functionals alike. The model also assumes that H crowds only H, that bare metal atoms crowd only each other, that a co-reactant's own O, N, halogen, Si, B, Al or Zn species crowd only each other (but for O beside a halide or oxide precursor), and that all the rest crowd each other. In DFT's layers those groups do crowd each other. The assumption stands in for a real layer's defects and for reactions on top of it, so the groups' amounts can add up to more than a real face holds. One further run has a single group. Where a layer was calculated in two cells, and its lone fragment binds more strongly in the wider one than in the narrower, that gain is left out, as is any smaller repulsion. Once off its Al, the alane's amine is crowded with the precursor's residues, on its own layer's curve, but is raised by at most its binding."}, "checks_against_measurements": ["This model missed our pass mark against published processes (70% of each outcome right, and temperatures within 50 K, better than guessing their median and 75% in order). So did an earlier version, whose cases guided its changes. It ran at its own doses, on flat faces, and is fitted to no case, but wasn't built blind to any. Growth counted, self-limited or not, at any temperature that the paper tried, unless one foreign solid stayed favoured. The figures are rev-vdW-DF2's. Its new cases are too few for a pass. Of 6 processes that grew the metal, it grew it in 3, but all of those are just old cases with one more dose. In 6 that grew an oxide or a nitride, it grew no metal, but nothing else either. For 7 precursors, its temperatures of decomposition were a mean 219 K from the published ones (42% of the absolute temperature; +162 K with its sign), or 120 K (23%; +40 K) if their carbon can become graphite, against 85 K for guessing their median. Many of the published ones are only upper bounds, and one is disputed. On the old cases, which are no test of the changes, it grew the metal in 19 of the 24 that did (RPBE in 4, and rev-vdW-DF2 in 2 if every adsorbate crowds every other), and wrongly in 3 of the 11 that didn't. It was off by 78 K (16%; +58 K) in 18 lowest reported temperatures of growth, against 47 K for guessing, and by 267 K (50%; +255 K) in 8 of decomposition, or 126 K (24%; +37 K) with graphite, against 86 K. Temperatures outside 50 to 650 °C count as those ends, and without graphite 9 of the 15 precursors didn't decompose below 650 °C. Most of the processes that grew the metal burn the ligands of Ru, Rh or Ir, and none confirms the model's growth from a chloride, or of a silicide or an aluminide.", "Against the tabulated enthalpies of 26 whole reactions of 12 precursors (halides, carbonyls and RuO₄), for each molecule of precursor, the mean absolute error was 1.57 eV (47% of the mean size) in rev-vdW-DF2, 1.59 (47%) in r²SCAN+rVV10, 1.94 (57%) in optB88-vdW and 1.76 (52%) in RPBE. Every one was too far uphill in every method, so the methods' spread doesn't show this error. VASP repeated three of them in all but RPBE, and was a further 0.05 to 0.36 eV uphill (2% to 13% of the error). In rev-vdW-DF2, 93 differences between them of over 0.3 eV (5.1 on average) were 15% off, and 95% had the right sign. So rev-vdW-DF2 missed our pass mark (0.5 eV and 15%). For 3 that burn two precursors' ligands, the mean absolute error was 5.53 eV (8.9% of the mean size) in rev-vdW-DF2, 4.46 (7.1%) in r²SCAN+rVV10, 5.67 (9.1%) in optB88-vdW and 4.88 (7.8%) in RPBE. So rev-vdW-DF2 missed our pass mark (the same).", "Against 15 barriers of small molecules on Ru, Rh, Ir and NiAl, derived from measurements (three are those of functionals that match molecular beams, one of them RPBE), the mean absolute error was 0.41 eV (46% of the mean size) in rev-vdW-DF2, 0.50 (55%) in r²SCAN+rVV10, 0.35 (39%) in optB88-vdW and 0.16 (18%) in RPBE. On average rev-vdW-DF2 put the 7 from the gas 0.56 eV (77%) too low, the 5 splittings on the surface 0.29 eV (31%) too low and the 3 recombinations 0.28 eV (22%) too high. In rev-vdW-DF2, 29 differences between them of over 0.2 eV (0.87 on average) were 58% off, and 86% had the right sign. So rev-vdW-DF2 missed our pass mark (0.2 eV and 25%, with differences under 50% off and 85% right in sign). RPBE met it. Trends between faces are barely tested. No measured case had a halogen, a precursor or a large ligand, or was on Mo or a silicide.", "Against 9 binding energies of H, O and small molecules on Ru, Rh and Ir, derived from measurements, the mean absolute error was 0.33 eV (29% of the mean size) in rev-vdW-DF2, 0.49 (43%) in r²SCAN+rVV10, 0.33 (29%) in optB88-vdW and 0.29 (25%) in RPBE. In rev-vdW-DF2, all of them were too strong. RPBE's error is mostly that of NH₃ and two alkanes, which it binds too weakly or not at all. In rev-vdW-DF2, 7 differences between them of over 0.2 eV (0.61 on average) were 25% off, and 100% had the right sign. So rev-vdW-DF2 missed our pass mark (0.2 eV and 25%, with differences under 50% off and 85% right in sign). Trends between faces are barely tested. No measured case had a halogen, a precursor or a large ligand, or was on Mo or a compound."], "this_network": {"fragments": 109, "steps": {"with a saddle": 194, "with no saddle on their lowest proposed path": 3, "with an estimated top": 2, "dropped, since a fragment of theirs falls apart by itself": 1, "left out for want of a value": 1}, "layers": 20, "left_out": ["RuOF4* + H* → RuOF3* + HF*"]}, "how_steps_are_given": "Each functional's list is the reaction energy and the barrier (electronic, in eV), and log10 of the rate constant per second at 200, 300 and 400 °C. All are for the bare face, and count from reactants that lie apart, so crowding changes them. A rate is the constant times each reactant's coverage, and a landing's is for one site at its dose's pressure. The bonds and the prefactor are rev-vdW-DF2's, and the prefactor goes with the electronic barrier at 300 °C. The lists of fastest steps rank only scissions, chosen transfers and desorption, and not additions or most other reverse steps, which may be faster.", "cycle": {"simulation": "rev-vdW-DF2's at 325 °C", "outcome": "the cycles deposit an excess of the co-reactant's metal, off the film's composition, with solid Al2O3 favoured; the co-reactant by itself, from the clean face, goes on depositing its own metal", "its last cycle's balance for each Ru atom, to two figures, without traces but with side reactions, which an endless supply of gas can make huge": "18000 AlH3(N(CH3)3)(g) + 8.7 RuOF4(g) → 18000 Al(s) + Ru(s) + 5.6 RuF4(g) + 2.1 RuOF3(g) + 5.6 AlF(g) + 18000 N(CH3)3(g) + 0.25 CF2O(g) + 0.13 HCN(g) + 26000 H2(g) + 6.3 H2O(g)", "doubt": "For its gases to leave at 325 °C, the model's crowding has to weaken their binding: RuF4's by at least 1.7 eV and RuOF3's by at least 2.1 eV. On a real face they may stay, or react in another way.", "route": "One closed route along that cycle's net flows, for one unit of Ru. Others run beside it, so its net reaction needn't be the balance.", "net": {"reaction": "4 AlH3(N(CH3)3)(g) + RuOF4(g) → Ru(s) + 4 AlF(g) + 4 N(CH3)3(g) + 5 H2(g) + H2O(g)", "electronic energy, and free energy at 200, 300 and 400 °C with each gas at 1 bar, in eV": {"rev-vdW-DF2": [-4.43, -10.43, -11.62, -12.82], "r²SCAN+rVV10": [-2.93, -8.93, -10.12, -11.32], "optB88-vdW": [-4.08, -10.08, -11.27, -12.47], "RPBE": [-5.18, -11.18, -12.38, -13.57]}, "agreement": "The functionals agree on the sign at 300 °C, where they differ by up to 2.26 eV, or 20% of its mean size.", "by_other_methods": {"about": "Enthalpy at 298 K, partly from measurement. The gases and the solid's free atoms are in each method, in Gaussians, with rev-vdW-DF2's vibrations. The atoms condense by their elements' measured enthalpies of sublimation (CRC Handbook, 2000), and a compound forms from its elements in rev-vdW-DF2. It has no spin–orbit coupling, whose lowering of a heavy atom would put deposition further downhill. No rate or simulation uses it. Against the tabulated enthalpies of 12 reductions of gaseous halides and oxides by H₂, the mean absolute error was 0.46 eV (20% of the mean size) in ωB97M-V, 0.55 (23%) in ωB97M(2) and 0.35 (15%) in CCSD(T). So ωB97M-V missed our pass mark (0.5 eV and 15%). On the 26 reactions by which the slabs' methods were checked, the mean absolute error was 0.72 eV (21% of the mean size) in ωB97M-V, 0.85 (25%) in ωB97M(2) and 0.32 (9.4%) in CCSD(T). On the 3 that burn ligands, the mean absolute error was 1.68 eV (2.7% of the mean size) in ωB97M-V, 1.68 (2.7%) in ωB97M(2) and 0.32 (2.1%) in CCSD(T) (on the 1 that gave a value). No scored case had Rh or Ir.", "enthalpy_at_25_°C_eV": {"CCSD(T)": -5.65, "ωB97M-V": -6.02, "ωB97M(2)": -4.94}}}, "doses": [{"dose": "RuOF4", "sum": "4 Al(s) + RuOF4(g) → Ru(s) + 4 AlF(g) + O*", "steps": [{"step": "RuOF4(g) → RuOF4*", "rev-vdW-DF2": [-4.61, 0.0, 3.8, 3.7, 3.7], "r²SCAN+rVV10": [-5.4, 0.0, 3.8, 3.7, 3.7], "optB88-vdW": [-4.69, 0.0, 3.8, 3.7, 3.7], "RPBE": [-2.98, 0.0, 3.8, 3.7, 3.7]}, {"step": "RuOF4* → RuF4* + O*", "rev-vdW-DF2": [-0.75, 0.06, 12.2, 12.3, 12.3], "r²SCAN+rVV10": [-0.9, 0.02, 12.5, 12.6, 12.6], "optB88-vdW": [-0.83, 0.05, 12.3, 12.4, 12.4], "RPBE": [-0.64, 0.04, 12.3, 12.4, 12.5], "bonds_at_the_saddle": "Ru–O 2.46 Å", "log10_prefactor": 12.8}, {"step": "RuF4* → RuF3* + F*", "rev-vdW-DF2": [-0.51, 0.17, 10.8, 11.1, 11.4], "r²SCAN+rVV10": [-0.37, 0.31, 9.4, 9.9, 10.3], "optB88-vdW": [-0.41, 0.25, 10.0, 10.4, 10.8], "RPBE": [-0.64, 0.02, 12.4, 12.4, 12.5], "bonds_at_the_saddle": "Ru–F 2.14 Å", "log10_prefactor": 12.6}, {"step": "RuF3* → RuF2* + F*", "rev-vdW-DF2": [0.01, 0.43, 8.9, 9.7, 10.3], "r²SCAN+rVV10": [0.03, 0.49, 8.4, 9.3, 9.9], "optB88-vdW": [0.03, 0.44, 8.9, 9.7, 10.2], "RPBE": [-0.04, 0.34, 10.0, 10.6, 11.0], "bonds_at_the_saddle": "Ru–F 2.99 Å", "log10_prefactor": 13.6}, {"step": "RuF2* → RuF* + F*", "rev-vdW-DF2": [-0.41, 0.16, 11.4, 11.7, 11.9], "r²SCAN+rVV10": [-0.42, 0.18, 11.1, 11.5, 11.7], "optB88-vdW": [-0.41, 0.15, 11.5, 11.7, 11.9], "RPBE": [-0.38, 0.15, 11.5, 11.8, 12.0], "bonds_at_the_saddle": "Ru–F 2.54 Å", "log10_prefactor": 13.1}, {"step": "Al(s) → Al*", "times": "4", "reaction_energy_eV": {"rev-vdW-DF2": -0.83, "r²SCAN+rVV10": -0.79, "optB88-vdW": -0.88, "RPBE": -0.51}}, {"step": "RuF* + O* → RuOF*", "rev-vdW-DF2": [0.8, 1.05, 1.9, 3.9, 5.2], "r²SCAN+rVV10": [0.9, 1.17, 0.6, 2.8, 4.3], "optB88-vdW": [0.78, 1.04, 2.0, 3.9, 5.3], "RPBE": [0.69, 1.01, 2.3, 4.2, 5.5], "bonds_at_the_saddle": "Ru–O 2.31 Å", "log10_prefactor": 13.1}, {"step": "RuOF* → RuO* + F*", "rev-vdW-DF2": [0.42, 0.83, 4.0, 5.5, 6.6], "r²SCAN+rVV10": [0.41, 0.77, 4.6, 6.0, 7.0], "optB88-vdW": [0.41, 0.82, 4.1, 5.6, 6.7], "RPBE": [0.38, 0.98, 2.4, 4.2, 5.5], "bonds_at_the_saddle": "Ru–F 3.05 Å", "log10_prefactor": 12.8}, {"step": "RuO* → Ru(s) + O*, as at a kink, with no saddle by assumption", "reaction_energy_eV": {"rev-vdW-DF2": -1.85, "r²SCAN+rVV10": -2.03, "optB88-vdW": -1.77, "RPBE": -1.39}}, {"step": "Al* + F* → AlF*", "times": "4", "rev-vdW-DF2": [-1.63, 0.19, 10.8, 11.2, 11.4], "r²SCAN+rVV10": [-1.62, 0.33, 9.4, 10.0, 10.4], "optB88-vdW": [-1.65, 0.18, 11.0, 11.3, 11.6], "RPBE": [-1.92, 0.14, 11.4, 11.7, 11.9], "bonds_at_the_saddle": "Al–F 2.87 Å", "log10_prefactor": 12.9}, {"step": "AlF* → AlF(g)", "times": "4", "rev-vdW-DF2": [2.9, 2.9, -14.6, -9.4, -5.8], "r²SCAN+rVV10": [3.41, 3.41, -20.1, -13.9, -9.6], "optB88-vdW": [2.84, 2.84, -13.9, -8.8, -5.3], "RPBE": [2.54, 2.54, -10.8, -6.2, -3.0], "log10_prefactor": 16.1}]}, {"dose": "AlH3(N(CH3)3)", "sum": "4 AlH3(N(CH3)3)(g) + O* → 4 Al(s) + 4 N(CH3)3(g) + 5 H2(g) + H2O(g)", "steps": [{"step": "AlH3(N(CH3)3)(g) → AlH3(N(CH3)3)*", "times": "4", "rev-vdW-DF2": [-4.16, 0.0, 4.9, 4.9, 4.9], "r²SCAN+rVV10": [-4.76, 0.0, 4.9, 4.9, 4.9], "optB88-vdW": [-3.97, 0.0, 4.9, 4.9, 4.9], "RPBE": [-3.03, 0.0, 4.9, 4.9, 4.9]}, {"step": "AlH3(N(CH3)3)* → AlH2(N(CH3)3)* + H*", "times": "4", "rev-vdW-DF2": [-0.02, 0.1, 13.0, 13.1, 13.1], "r²SCAN+rVV10": [0.0, 0.11, 12.9, 13.0, 13.1], "optB88-vdW": [0.01, 0.12, 12.8, 12.9, 13.1], "RPBE": [-0.02, 0.12, 12.8, 13.0, 13.1], "bonds_at_the_saddle": "Al–H 2.52 Å", "log10_prefactor": 14.0}, {"step": "AlH2(N(CH3)3)* → AlH(N(CH3)3)* + H*", "times": "4", "rev-vdW-DF2": [-0.03, 0.1, 12.8, 13.0, 13.1], "r²SCAN+rVV10": [-0.01, 0.12, 12.7, 12.8, 13.0], "optB88-vdW": [0.01, 0.13, 12.6, 12.8, 12.9], "RPBE": [-0.03, 0.11, 12.7, 12.9, 13.0], "bonds_at_the_saddle": "Al–H 2.55 Å", "log10_prefactor": 13.9}, {"step": "AlH(N(CH3)3)* → Al(N(CH3)3)* + H*", "times": "4", "rev-vdW-DF2": [-0.06, 0.08, 13.0, 13.1, 13.1], "r²SCAN+rVV10": [-0.04, 0.09, 12.8, 12.9, 13.1], "optB88-vdW": [-0.02, 0.1, 12.8, 12.9, 13.0], "RPBE": [-0.05, 0.09, 12.8, 13.0, 13.1], "bonds_at_the_saddle": "Al–H 2.52 Å", "log10_prefactor": 13.8}, {"step": "Al(N(CH3)3)* → Al* + N(CH3)3*", "times": "4", "rev-vdW-DF2": [0.3, 1.13, 1.9, 3.9, 5.3], "r²SCAN+rVV10": [0.31, 1.29, 0.2, 2.5, 4.1], "optB88-vdW": [0.3, 1.09, 2.4, 4.3, 5.7], "RPBE": [0.93, 1.17, 1.5, 3.6, 5.1], "bonds_at_the_saddle": "Al–N 3.32 Å", "log10_prefactor": 13.9}, {"step": "N(CH3)3* → N(CH3)3(g)", "times": "4", "rev-vdW-DF2": [1.3, 1.3, 3.8, 6.1, 7.6], "r²SCAN+rVV10": [1.56, 1.56, 1.1, 3.9, 5.7], "optB88-vdW": [1.35, 1.35, 3.3, 5.7, 7.3], "RPBE": [0.08, 0.08, 13.0, 13.1, 13.1], "log10_prefactor": 17.5}, {"step": "2 H* → H2*", "times": "5", "rev-vdW-DF2": [0.71, 0.75, 5.9, 7.5, 8.5], "r²SCAN+rVV10": [0.77, 0.79, 5.4, 7.0, 8.2], "optB88-vdW": [0.67, 0.72, 6.4, 7.9, 8.9], "RPBE": [0.66, 0.7, 6.5, 7.9, 9.0], "bonds_at_the_saddle": "H–H 1.18 Å", "log10_prefactor": 14.1}, {"step": "H2* → H2(g)", "times": "5", "rev-vdW-DF2": [0.52, 0.52, 9.1, 9.9, 10.5], "r²SCAN+rVV10": [0.69, 0.69, 7.3, 8.5, 9.3], "optB88-vdW": [0.44, 0.44, 9.9, 10.6, 11.1], "RPBE": [0.28, 0.28, 11.6, 12.0, 12.3], "log10_prefactor": 14.5}, {"step": "Al* → Al(s)", "times": "4", "reaction_energy_eV": {"rev-vdW-DF2": 0.83, "r²SCAN+rVV10": 0.79, "optB88-vdW": 0.88, "RPBE": 0.51}}, {"step": "H* + O* → OH*", "times": "2", "rev-vdW-DF2": [0.73, 1.64, -3.7, -0.7, 1.5], "r²SCAN+rVV10": [0.81, 1.77, -5.1, -1.8, 0.5], "optB88-vdW": [0.7, 1.64, -3.7, -0.7, 1.5], "RPBE": [0.67, 1.62, -3.5, -0.5, 1.6], "bonds_at_the_saddle": "O–H 1.33 Å", "log10_prefactor": 13.8}, {"step": "2 OH* → H2O* + O*", "rev-vdW-DF2": [-0.2, 0.33, 9.9, 10.3, 10.6], "r²SCAN+rVV10": [-0.18, 0.43, 8.9, 9.5, 10.0], "optB88-vdW": [-0.21, 0.33, 9.9, 10.4, 10.7], "RPBE": [-0.39, 0.18, 11.5, 11.7, 11.8], "bonds_at_the_saddle": "O–H 1.30 Å, H–O 1.16 Å", "log10_prefactor": 13.3}, {"step": "H2O* → H2O(g)", "rev-vdW-DF2": [0.61, 0.61, 9.0, 9.9, 10.6], "r²SCAN+rVV10": [0.74, 0.74, 7.6, 8.8, 9.6], "optB88-vdW": [0.61, 0.61, 9.0, 10.0, 10.6], "RPBE": [0.17, 0.17, 13.0, 13.1, 13.1], "log10_prefactor": 15.3}]}]}, "competing_reactions": {"fastest_steps_of_each_reactant_and_ligand": {"RuOF4*": [{"step": "RuOF4* + Al* → RuOF3* + AlF*", "note": "In DFT further bonds parted beyond its top.", "rev-vdW-DF2": [-2.05, 0.0, 13.0, 13.1, 13.1], "r²SCAN+rVV10": [-2.05, 0.0, 13.0, 13.1, 13.1], "optB88-vdW": [-2.09, 0.0, 13.0, 13.1, 13.1], "RPBE": [-2.48, 0.0, 13.0, 13.1, 13.1], "bonds_at_the_saddle": "Ru–F 2.01 Å, F–Al 2.58 Å", "log10_prefactor": 13.1}, {"step": "RuOF4* + AlH2* → RuOF3* + AlH2F*", "note": "In DFT further bonds parted beyond its top.", "rev-vdW-DF2": [-2.25, 0.0, 13.0, 13.1, 13.1], "r²SCAN+rVV10": [-2.34, 0.0, 13.0, 13.1, 13.1], "optB88-vdW": [-2.23, 0.0, 13.0, 13.1, 13.1], "RPBE": [-2.53, 0.0, 13.0, 13.1, 13.1], "bonds_at_the_saddle": "Ru–F 2.03 Å, F–Al 2.52 Å", "log10_prefactor": 13.1}, {"step": "RuOF4* → RuF4* + O*", "values": "as above"}, {"step": "RuOF4* → RuOF4(g)", "rev-vdW-DF2": [4.61, 4.61, -31.1, -22.7, -16.8], "r²SCAN+rVV10": [5.4, 5.4, -39.6, -29.7, -22.7], "optB88-vdW": [4.69, 4.69, -32.0, -23.4, -17.4], "RPBE": [2.98, 2.98, -13.8, -8.4, -4.6], "log10_prefactor": 17.8}], "AlH3(N(CH3)3)*": [{"step": "AlH3(N(CH3)3)* → AlH2(N(CH3)3)* + H*", "values": "as above"}, {"step": "AlH3(N(CH3)3)* → AlH2(N(CH3)3)* + H*, with no saddle by assumption", "note": "Many starts of AlH3(N(CH3)3)* fell apart as they relaxed on the learned potential PET-MAD, so the simulation lets it split and rejoin with no saddle, beside any path that has one. DFT didn't test that.", "reaction_energy_eV": {"rev-vdW-DF2": -0.02, "r²SCAN+rVV10": 0.0, "optB88-vdW": 0.01, "RPBE": -0.02}}, {"step": "AlH3(N(CH3)3)* → AlH3* + N(CH3)3*", "rev-vdW-DF2": [0.56, 1.38, 0.0, 2.5, 4.2], "r²SCAN+rVV10": [0.62, 1.58, -2.2, 0.7, 2.7], "optB88-vdW": [0.52, 1.28, 1.1, 3.3, 4.9], "RPBE": [0.96, 1.2, 1.9, 4.0, 5.5], "bonds_at_the_saddle": "Al–N 3.50 Å", "log10_prefactor": 14.6}, {"step": "AlH3(N(CH3)3)* → AlH3(N(CH3)3)(g)", "rev-vdW-DF2": [4.16, 4.16, -26.1, -18.5, -13.2], "r²SCAN+rVV10": [4.76, 4.76, -32.4, -23.8, -17.7], "optB88-vdW": [3.97, 3.97, -24.0, -16.8, -11.7], "RPBE": [3.03, 3.03, -14.0, -8.5, -4.7], "log10_prefactor": 18.1}], "N(CH3)3*": [{"step": "N(CH3)3* → CH3N(CH2)CH3* + H*", "rev-vdW-DF2": [-0.4, 0.64, 7.4, 8.4, 9.0], "r²SCAN+rVV10": [-0.47, 0.66, 7.2, 8.2, 8.9], "optB88-vdW": [-0.24, 0.75, 6.2, 7.4, 8.2], "RPBE": [-0.15, 0.77, 6.0, 7.2, 8.1], "bonds_at_the_saddle": "C–H 1.51 Å", "log10_prefactor": 14.0}, {"step": "N(CH3)3* → N(CH3)3(g)", "values": "as above"}, {"step": "N(CH3)3* + O* → CH3N(CH2)CH3* + OH*", "rev-vdW-DF2": [0.33, 1.54, -2.3, 0.3, 2.2], "r²SCAN+rVV10": [0.33, 1.58, -2.7, 0.0, 1.9], "optB88-vdW": [0.46, 1.65, -3.5, -0.7, 1.3], "RPBE": [0.52, 1.7, -4.0, -1.1, 0.9], "bonds_at_the_saddle": "C–H 1.47 Å, H–O 1.26 Å", "log10_prefactor": 13.9}]}, "the_precursor_alone": {"about": "One dose and purge of the precursor on the clean face at 400 °C, in rev-vdW-DF2's simulation.", "gases_given_off_less_taken_up_per_nm2": {"RuOF4(g)": -13, "RuF4(g)": 11, "RuOF3(g)": 1.0, "O2(g)": 0.063}, "left_on_each_nm2": {"O*": 12, "F*": 4.1}, "doubt": "For its gases to leave at 400 °C, the model's crowding has to weaken their binding: RuF4's by at least 1.4 eV and RuOF3's by at least 1.8 eV. On a real face they may stay, or react in another way.", "one_of_its_routes": "RuOF4(g) → RuF4(g) + O*", "steps": [{"step": "RuOF4(g) → RuOF4*", "values": "as above"}, {"step": "RuOF4* → RuF4* + O*", "values": "as above"}, {"step": "RuF4* → RuF4(g)", "rev-vdW-DF2": [4.07, 4.07, -24.4, -17.0, -11.8], "r²SCAN+rVV10": [4.28, 4.28, -26.6, -18.8, -13.4], "optB88-vdW": [4.19, 4.19, -25.6, -18.0, -12.7], "RPBE": [2.42, 2.42, -6.8, -2.5, 0.6], "log10_prefactor": 18.8}]}, "by_thermodynamics": {"about": "Each reactant's most favourable overall reaction by itself or with the film, whatever its rate, among the calculated solids and this network's gases, by rev-vdW-DF2's free energy at 300 °C.", "RuOF4": {"reaction": "1/2 Ru(s) + RuOF4(g) → 1/2 RuO2(s) + RuF4(g)", "electronic energy, and free energy at 200, 300 and 400 °C with each gas at 1 bar, in eV": {"rev-vdW-DF2": [0.01, -0.09, -0.11, -0.13], "r²SCAN+rVV10": [-0.68, -0.78, -0.8, -0.82], "optB88-vdW": [-0.16, -0.26, -0.28, -0.3], "RPBE": [0.09, -0.01, -0.03, -0.05]}, "agreement": "The functionals agree on the sign at 300 °C, where they differ by up to 0.77 eV, or 252% of its mean size."}, "AlH3(N(CH3)3)": {"reaction": "AlH3(N(CH3)3)(g) → AlN(s) + 3 CH4(g)", "electronic energy, and free energy at 200, 300 and 400 °C with each gas at 1 bar, in eV": {"rev-vdW-DF2": [-4.87, -5.97, -6.21, -6.44], "r²SCAN+rVV10": [-5.29, -6.39, -6.63, -6.86], "optB88-vdW": [-4.94, -6.04, -6.27, -6.5], "RPBE": [-4.98, -6.09, -6.32, -6.55]}, "agreement": "The functionals agree on the sign at 300 °C, where they differ by up to 0.42 eV, or 7% of its mean size."}}, "decomposition_in_the_gas": {"method": "Single points in Gaussian bases in our DFT code, on PBE0-D3(BJ) structures, for the single steps that a search with the learned potential OrbMol-v2 found likeliest. Saddles have transition-state theory's rates, and bonds that break without one a ceiling, from rejoining at every collision. The rates are for 10 Pa of the vapour in 100 Pa of N2, and are forward ones alone, so less is lost where the products rejoin. Surfaces, chains and routes of several steps aren't counted, and can be far faster. Against 5 measured rates of silanes' and aluminium alkyls' eliminations at high pressure, the rates were off by a mean factor of 18.1 in ωB97M-V, 19.8 in PBE0-D3(BJ) and 86.0 in r²SCAN-D4. As free-energy barriers, in ωB97M-V, 8 differences between them of over 0.2 eV (0.68 on average) were 29% off, and 100% had the right sign. So ωB97M-V missed our pass mark (tenfold, with differences under 50% off and 85% right in sign). No transition metal's rate was checked, nor the slowing at low pressure. These rates aren't in the simulation.", "RuOF4": {"fastest_at_400_°C": "RuOF4 → RuOF3 + F", "log10 of a ceiling on the calculated channels' forward rate per second at 200, 300 and 400 °C": {"ωB97M-V": [-12.8, -8.1, -4.8], "PBE0-D3(BJ)": [-13.3, -8.5, -5.2], "r²SCAN-D4": [-17.9, -12.1, -8.2], "ωB97M(2)": [-15.1, -9.9, -6.4], "CCSD(T)": [-14.0, -9.0, -5.7]}}, "AlH3(N(CH3)3)": {"fastest_at_400_°C": "AlH3(N(CH3)3) → AlH3 + N(CH3)3", "log10 of a ceiling on the calculated channels' forward rate per second at 200, 300 and 400 °C": {"ωB97M-V": [2.3, 4.2, 5.3], "PBE0-D3(BJ)": [2.3, 4.2, 5.3], "r²SCAN-D4": [2.0, 4.1, 5.2], "ωB97M(2)": [2.2, 4.2, 5.3], "CCSD(T)": [2.1, 4.1, 5.3]}}}}, "simulated_growth": {"about": "Simulated every 25 °C. Growth is the metal's atoms a nm² in the last cycle, and counts from 0.15. It's unlimited, as in chemical vapour deposition, if it's over 30 or if a dose of the precursor by itself still deposits over a quarter as much after 200 to 1,900 s of it, on the shared steps, which lack any traps or routes that this cycle's add. That deposit may then still be changing, by tenfold or more. What one reactant deposits otherwise is named at about that share, and etching is a net loss of the metal. Such rates assume an endless supply of gas. Self-limited growth needn't be saturated, since the cycle may clear the residues that stop a reactant by itself. A window is where growth is self-limited, the metal's share of the deposit is within 9 at.% of the film's, the precursor doesn't go on depositing with its residues, and no foreign solid is named. One is named only if it's favoured at the end of every dose (in unlimited growth, of the precursor's), among the elements and the incomplete set of compounds, nearly all binary, that were calculated. The face also has to hold over one atom a nm² of each of its foreign elements, even if only in whole ligands, so a solid may be favoured within a window too. Of several, the one that gains most for each of its atoms is named, though another may be more stable. Where the cycles swing, and no solid passes that test in all of them, one that passes it in over half of them is named. All four functionals put every checked deposition from a halide, a carbonyl or RuO4 too far uphill, by about half of its enthalpy's mean size, so a lack of growth, or etching, may be false even where they agree.", "doubt": "AlF or AlF3 or RuF4 (which is assumed to be as volatile as RhF4) or RuO2 leaves as fast as its vapour pressure in the model allows at 100 and 275 to 475 °C in rev-vdW-DF2; 175 and 425 to 650 °C in r²SCAN+rVV10; 250 to 375 and 425 to 550 °C in optB88-vdW; 225 and 425 °C in RPBE. That rate is an upper bound, and the pressure can be several powers of ten off, so any etching, onset or end of growth there is unsure. At 275 to 300 °C in rev-vdW-DF2 the cycles don't settle, but swing, and their mean is given. Such swings need the model's uniform layer, and may not be real.", "rev-vdW-DF2": {"°C": [100, 150, 200, 250, 300, 350, 400], "Ru in a cycle": [0, 0, 0, 0], "Al in a cycle": [0, 0, 0, -0.03, 980000, 7100000], "Ru from the precursor alone": [0, 0, 0, 0, 0, 0, 0], "atoms from AlH3(N(CH3)3) alone, in one dose after a long exposure of the clean face": [2.5, 120, 2800, 35000, 280000, 1600000, 7300000], "still_changing_in_the_last_cycle": "150 °C", "where_the_layer_swings_from_cycle_to_cycle_so_that_the_last_ones'_mean_is_given": "275 to 300 °C", "at_250_°C_where_the_cycles_give_no_growth": {"left_on_each_nm2": {"AlF*": 16, "Al*": 16, "O*": 13, "CN*": 0.7}}}, "r²SCAN+rVV10": {"outcomes": {"50 to 100 °C": "no growth of Ru, with solid Al2O3 favoured", "125 to 425 °C": "no growth of Ru, with solid Al2O3 favoured; the co-reactant by itself, from the clean face, goes on depositing its own metal", "450 °C": "the cycles deposit an excess of the co-reactant's metal, with solid Al2O3 favoured; the co-reactant by itself, from the clean face, goes on depositing its own metal", "475 °C": "the cycles deposit an excess of the co-reactant's metal, off the film's composition, with solid Al2O3 favoured; the co-reactant by itself, from the clean face, goes on depositing its own metal", "500 °C": "the cycles deposit an excess of the co-reactant's metal, off the film's composition, with solid Ru2Al3 favoured; the co-reactant by itself, from the clean face, goes on depositing its own metal", "525 to 550 °C": "the cycles deposit an excess of the co-reactant's metal, off the film's composition, with solid RuAl favoured; the co-reactant by itself, from the clean face, goes on depositing its own metal", "575 to 650 °C": "the cycles deposit an excess of the co-reactant's metal, off the film's composition; the co-reactant by itself, from the clean face, goes on depositing its own metal"}, "°C": [100, 150, 200, 250, 300, 350, 400], "Ru in a cycle": [0, 0, 0, 0, 0, 0, 0], "Ru from the precursor alone": [0, 0, 0, 0, 0, 0, 0], "atoms from AlH3(N(CH3)3) alone, in one dose after a long exposure of the clean face": [0, 1.6, 38, 880, 10000, 80000, 450000], "still_changing_in_the_last_cycle": "175 °C", "earlier_cycles_that_did_grow_where_the_last_doesn't,_if_ten_or_more": {"150 °C": 10}, "where_the_layer_swings_from_cycle_to_cycle_so_that_the_last_ones'_mean_is_given": "450 to 475 °C", "at_400_°C_where_the_cycles_give_no_growth": {"left_on_each_nm2": {"AlF*": 16, "O*": 15, "Al*": 14, "F*": 0.94}}}, "optB88-vdW": {"°C": [100, 150, 200, 250, 300, 350, 400], "Ru in a cycle": [0, 0, 0, 0, 0, 4.0], "Al in a cycle": [0, 0, 0, 0, 0, 2700000, 11000000], "Ru from the precursor alone": [0, 0, 0, 0, 0, 0, 0], "atoms from AlH3(N(CH3)3) alone, in one dose after a long exposure of the clean face": [9.7, 420, 8500, 97000, 710000, 3800000, 11000000], "still_changing_in_the_last_cycle": "150 and 250 °C", "where_the_layer_swings_from_cycle_to_cycle_so_that_the_last_ones'_mean_is_given": "300 °C", "at_300_°C_where_the_cycles_give_no_growth": {"left_on_each_nm2": {"O*": 15, "AlF*": 12, "Al*": 6.4, "AlO*": 0.16}}}, "RPBE": {"outcomes": {"50 to 75 °C": "no growth of Ru, with solid Al2O3 favoured", "100 to 200 °C": "no growth of Ru, with solid Al2O3 favoured; the co-reactant by itself, from the clean face, goes on depositing its own metal", "225 °C": "the cycles deposit an excess of the co-reactant's metal, with solid Al2O3 favoured; the co-reactant by itself, from the clean face, goes on depositing its own metal", "250 °C": "the cycles deposit an excess of the co-reactant's metal, off the film's composition, with solid Al2O3 favoured; the co-reactant by itself, from the clean face, goes on depositing its own metal", "275 to 325 °C": "the cycles deposit an excess of the co-reactant's metal, off the film's composition; the co-reactant by itself, from the clean face, goes on depositing its own metal", "350 to 375 °C": "the cycles deposit an excess of the co-reactant's metal, off the film's composition, with solid Al2O3 favoured; the co-reactant by itself, from the clean face, goes on depositing its own metal", "400 to 425 °C": "the cycles deposit an excess of the co-reactant's metal, off the film's composition; the co-reactant by itself, from the clean face, goes on depositing its own metal", "450 °C": "etching; the co-reactant by itself, from the clean face, goes on depositing its own metal", "475 °C": "the cycles deposit an excess of the co-reactant's metal, off the film's composition; the co-reactant by itself, from the clean face, goes on depositing its own metal", "500 to 650 °C": "etching; the co-reactant by itself, from the clean face, goes on depositing its own metal"}, "°C": [100, 150, 200, 250, 300, 350, 400], "Ru in a cycle": [0, 0, 0, 0.65, 7.8, 12, 11], "Al in a cycle": [0, 0, 0, 5200, 120000, 800000, 3800000], "Ru from the precursor alone": [0, 0, 0, 0, 0, -0.017, -1.6], "atoms from AlH3(N(CH3)3) alone, in one dose after a long exposure of the clean face": [0.73, 43, 1100, 15000, 130000, 810000, 3800000], "at_200_°C_where_the_cycles_give_no_growth": {"left_on_each_nm2": {"Al*": 16, "O*": 14, "AlO*": 5.5}}}, "rev-vdW-DF2, if every adsorbate crowds every other": {"50 °C": "no growth of Ru, with solid RuO2 favoured", "75 °C": "no growth of Ru, with solid Al2O3 favoured", "100 to 125 °C": "no growth of Ru, with solid AlF3 favoured", "150 to 425 °C": "no growth of Ru, with solid RuO2 favoured", "450 to 525 °C": "no growth of Ru", "550 to 650 °C": "self-limited growth"}, "rev-vdW-DF2, if a metal atom can join or leave the film with one halogen, as at a kink": {"50 °C": "no growth of Ru, with solid Al2O3 favoured", "75 to 275 °C": "no growth of Ru, with solid Al2O3 favoured; the co-reactant by itself, from the clean face, goes on depositing its own metal", "300 °C": "the cycles deposit an excess of the co-reactant's metal, with solid Al2O3 favoured; the co-reactant by itself, from the clean face, goes on depositing its own metal", "325 °C": "the cycles deposit an excess of the co-reactant's metal, off the film's composition, with solid Al2O3 favoured; the co-reactant by itself, from the clean face, goes on depositing its own metal", "350 °C": "the cycles deposit an excess of the co-reactant's metal, off the film's composition, with solid RuAl favoured; the co-reactant by itself, from the clean face, goes on depositing its own metal", "375 to 425 °C": "the cycles deposit an excess of the co-reactant's metal, off the film's composition; the co-reactant by itself, from the clean face, goes on depositing its own metal", "450 to 475 °C": "the cycles deposit an excess of the co-reactant's metal, off the film's composition, with solid Al2O3 favoured; the co-reactant by itself, from the clean face, goes on depositing its own metal", "500 to 550 °C": "the cycles deposit an excess of the co-reactant's metal, off the film's composition; the co-reactant by itself, from the clean face, goes on depositing its own metal", "575 to 650 °C": "etching; the co-reactant by itself, from the clean face, goes on depositing its own metal"}}, "one_simulated_cycle": {"about": "Cycle 8 of rev-vdW-DF2's simulation at 325 °C, on each nm². Only the largest amounts are given.", "doses": [{"dose": "RuOF4", "gases_given_off_less_taken_up": {"RuOF4(g)": -14, "RuF4(g)": 8.6, "AlF(g)": 3.7, "RuOF3(g)": 3.3, "CF2O(g)": 0.39}, "left_after_its_purge": {"Al*": 16, "AlF*": 15, "O*": 14}}, {"dose": "AlH3(N(CH3)3)", "gases_given_off_less_taken_up": {"H2(g)": 41000, "AlH3(N(CH3)3)(g)": -27000, "N(CH3)3(g)": 27000, "H2O(g)": 9.8, "AlF(g)": 5.0, "HCN(g)": 0.2, "CO(g)": 0.008}, "left_after_its_purge": {"Al*": 16, "AlF*": 9.8, "O*": 3.8, "AlO*": 0.92, "C*": 0.39}}]}, "simulated_window_up_to_400_°C": {"rev-vdW-DF2": "none", "r²SCAN+rVV10": "none", "optB88-vdW": "none", "RPBE": "none", "agreement": "No functional has one.", "rev-vdW-DF2, if every adsorbate crowds every other": "none", "rev-vdW-DF2, if the steps whose tops weren't found have no barrier": "none", "rev-vdW-DF2, if a metal atom can join or leave the film with one halogen, as at a kink": "none"}}